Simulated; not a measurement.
{"material": "amorphous In₂Ti₂O₇ on Si", "family": "amorphous insulators on silicon, germanium and other cubic channels", "design": {"channel": "Si", "host": "Ti", "guest": "In", "share": 0.5, "nitrogen": 0}, "what": "one cell of amorphous In₂Ti₂O₇", "formula": "In20Ti20O70", "method": "Quenched from the melt with the learned potential PET-MAD, which also gave the vibrations, and relaxed with its cell in r²SCAN (our DFT code). The gap with vibrations is from one snapshot, so its difference from the gap at rest is noisy. A gap is at Γ. It passes over one filled level for every 20 anions, and up to as many empty ones that are spread over fewer than ten atoms. The optical permittivity is from r²SCAN in VASP.", "check_against_measurements": {"summary": "This method failed its check, against internal photoemission from one group on 12 channels and photoemission from seven groups on silicon. Between channels, a change in the insulator's conduction edge over the channel's valence edge was 0.68 eV off (root mean square), where 0.5 was allowed and predicting no change gives 0.70. A change of insulator was 0.69 eV off for electrons, against 0.64, and 0.87 for holes, against 0.92. Without silica, both were about twice as far off as predicting no change. Against internal photoemission, the conduction edges of insulators other than silica lay 0.5 eV too low on silicon, on average, and 0.5 eV too high on germanium. Barriers for holes were 0.7 eV too high on average, and Al₂O₃'s and HfO₂'s on silicon 0.9 to 2.3 eV too high. Nine of the alloy channels weren't compared, SiGe among them. The channel's gap, which the barrier for electrons subtracts, is unchecked, as are the density, the permittivity and the bonds.", "properties": {}}, "caveats": ["By our own rule, a cell is partly crystallised if its cations' strongest Bragg peak is over half a perfect crystal's. Glassy ones have 0.15 to 0.4 of it, and some lie between.", "The hybrid's gaps of these glasses can miss those of real films by about 2 eV either way. Silica's is 9.9 eV against a measured 8.9 (Afanas'ev and Stesmans, 2000)."], "quench_ps": 15.3, "partly_crystallised": false, "density_g_cm3": 5.118, "optical_permittivity_zz": 4.608, "gap_ev": {"r2scan": 3.068, "hse06": 4.125, "dielectric_dependent_pbe0": 4.563, "dielectric_dependent_pbe0_with_vibrations": 4.554}, "cations": {"In": {"anions_around": 5.45, "median_bond_angstrom": 2.141}, "Ti": {"anions_around": 5.4, "median_bond_angstrom": 1.915}}, "largest_force_left_ev_angstrom": 0.044, "structure_from_learned_potential": {"lattice_angstrom": [[11.238, 0.0, 0.0], [0.0, 11.238, 0.0], [0.0, 0.0, 11.238]], "sites_fractional": [["O", 0.2155, 0.9241, 0.69], ["O", 0.1148, 0.242, 0.2471], ["O", 0.2308, 0.8838, 0.0184], ["O", 0.4027, 0.2119, 0.3197], ["O", 0.3688, 0.8979, 0.3746], ["In", 0.6371, 0.123, 0.6156], ["O", 0.1208, 0.2757, 0.7773], ["O", 0.37, 0.6209, 0.3507], ["O", 0.5304, 0.5835, 0.1842], ["Ti", 0.7351, 0.1055, 0.1985], ["O", 0.8649, 0.1977, 0.1328], ["In", 0.6922, 0.628, 0.4216], ["O", 0.9478, 0.1223, 0.3773], ["O", 0.8887, 0.9312, 0.8979], ["In", 0.4441, 0.2101, 0.1113], ["O", 0.8235, 0.167, 0.5991], ["In", 0.1865, 0.6308, 0.3561], ["Ti", 0.5572, 0.2313, 0.3717], ["In", 0.1453, 0.7168, 0.0491], ["Ti", 0.1308, 0.4007, 0.1668], ["In", 0.2377, 0.1942, 0.385], ["O", 0.8716, 0.8513, 0.6735], ["O", 0.5437, 0.58, 0.533], ["In", 0.177, 0.4337, 0.9], ["O", 0.1573, 0.0169, 0.3057], ["O", 0.2364, 0.4561, 0.2757], ["O", 0.5889, 0.769, 0.3791], ["O", 0.1617, 0.5327, 0.055], ["O", 0.9857, 0.3878, 0.6391], ["O", 0.0426, 0.8682, 0.4852], ["O", 0.0368, 0.0966, 0.6411], ["In", 0.2987, 0.9088, 0.1958], ["O", 0.3652, 0.4287, 0.885], ["O", 0.0359, 0.5523, 0.4142], ["O", 0.7119, 0.2559, 0.2939], ["O", 0.5694, 0.2812, 0.5345], ["Ti", 0.9403, 0.4978, 0.5262], ["Ti", 0.4183, 0.491, 0.2673], ["Ti", 0.4857, 0.4289, 0.5511], ["O", 0.834, 0.658, 0.8631], ["Ti", 0.5197, 0.8051, 0.741], ["O", 0.7322, 0.9599, 0.2689], ["O", 0.2639, 0.0866, 0.5375], ["O", 0.7872, 0.5447, 0.567], ["O", 0.57, 0.1169, 0.2072], ["Ti", 0.1988, 0.3599, 0.6375], ["O", 0.3718, 0.1926, 0.9333], ["In", 0.6973, 0.5258, 0.7377], ["Ti", 0.9525, 0.2172, 0.5054], ["O", 0.5849, 0.0805, 0.4436], ["O", 0.9698, 0.7113, 0.1071], ["O", 0.4081, 0.6673, 0.9807], ["O", 0.5226, 0.4256, 0.7175], ["Ti", 0.2634, 0.896, 0.8567], ["In", 0.219, 0.9157, 0.4858], ["O", 0.5524, 0.1678, 0.7778], ["Ti", 0.9504, 0.3317, 0.7953], ["Ti", 0.4404, 0.5728, 0.8603], ["In", 0.8629, 0.5827, 0.0359], ["O", 0.8438, 0.7458, 0.4], ["O", 0.9018, 0.1766, 0.8731], ["O", 0.3002, 0.0907, 0.1252], ["Ti", 0.1905, 0.0975, 0.6889], ["Ti", 0.7773, 0.7952, 0.8127], ["O", 0.6652, 0.7177, 0.7114], ["Ti", 0.2134, 0.1444, 0.0007], ["O", 0.2011, 0.0557, 0.8569], ["O", 0.7621, 0.5063, 0.3047], ["O", 0.513, 0.4087, 0.3713], ["Ti", 0.8334, 0.3788, 0.262], ["In", 0.437, 0.7356, 0.4793], ["O", 0.4905, 0.8684, 0.6047], ["O", 0.1905, 0.5019, 0.724], ["In", 0.1729, 0.6813, 0.6832], ["O", 0.1801, 0.7448, 0.8525], ["O", 0.9753, 0.4346, 0.1891], ["O", 0.8987, 0.3531, 0.4249], ["In", 0.5826, 0.456, 0.063], ["In", 0.7622, 0.2721, 0.9666], ["Ti", 0.0355, 0.0953, 0.2359], ["In", 0.5575, 0.7426, 0.0742], ["In", 0.5512, 0.9397, 0.3222], ["In", 0.5912, 0.0201, 0.8927], ["O", 0.3241, 0.4191, 0.5442], ["O", 0.1244, 0.2755, 0.5104], ["O", 0.5799, 0.2862, 0.9842], ["O", 0.4279, 0.9182, 0.8442], ["In", 0.8832, 0.0344, 0.7277], ["O", 0.9834, 0.4392, 0.9044], ["O", 0.7341, 0.7076, 0.115], ["Ti", 0.9319, 0.7778, 0.5381], ["O", 0.1894, 0.7595, 0.2264], ["O", 0.768, 0.4266, 0.0789], ["O", 0.3191, 0.247, 0.7012], ["O", 0.6966, 0.9899, 0.7375], ["In", 0.8471, 0.8088, 0.2205], ["O", 0.42, 0.3875, 0.1347], ["O", 0.1778, 0.301, 0.0331], ["O", 0.4125, 0.6809, 0.736], ["O", 0.0642, 0.0908, 0.0534], ["Ti", 0.4371, 0.2816, 0.8123], ["O", 0.7224, 0.0749, 0.0204], ["O", 0.0, 0.6489, 0.616], ["Ti", 0.9082, 0.0464, 0.0091], ["O", 0.5997, 0.5562, 0.9034], ["O", 0.9204, 0.975, 0.1598], ["O", 0.4818, 0.8897, 0.1506], ["O", 0.7849, 0.3707, 0.7983], ["O", 0.6345, 0.8338, 0.9044], ["O", 0.2474, 0.7267, 0.5216]]}, "structure_after_r2scan": {"lattice_angstrom": [[11.461, -0.17, -0.098], [-0.17, 11.175, 0.169], [-0.098, 0.169, 11.085]], "sites_fractional": [["O", 0.2226, 0.9253, 0.6807], ["O", 0.1314, 0.2285, 0.2572], ["O", 0.2297, 0.88, 0.0158], ["O", 0.4088, 0.2178, 0.3217], ["O", 0.3745, 0.896, 0.3718], ["In", 0.6359, 0.1131, 0.6164], ["O", 0.112, 0.3004, 0.7874], ["O", 0.3766, 0.6116, 0.3581], ["O", 0.5454, 0.5869, 0.1917], ["Ti", 0.7269, 0.1076, 0.1937], ["O", 0.8581, 0.194, 0.1236], ["In", 0.6862, 0.6247, 0.4134], ["O", 0.9633, 0.1129, 0.386], ["O", 0.8808, 0.9387, 0.9055], ["In", 0.4342, 0.2151, 0.1178], ["O", 0.8222, 0.1599, 0.5947], ["In", 0.1957, 0.6176, 0.3597], ["Ti", 0.5632, 0.2319, 0.3685], ["In", 0.1422, 0.712, 0.0483], ["Ti", 0.1363, 0.3871, 0.1704], ["In", 0.2542, 0.2573, 0.4029], ["O", 0.8672, 0.861, 0.6758], ["O", 0.5452, 0.5757, 0.5407], ["In", 0.1762, 0.4451, 0.9031], ["O", 0.149, 0.9782, 0.2939], ["O", 0.2456, 0.4343, 0.2893], ["O", 0.5872, 0.7692, 0.3871], ["O", 0.1698, 0.5284, 0.0669], ["O", 0.957, 0.3909, 0.6408], ["O", 0.0476, 0.8663, 0.5017], ["O", 0.0374, 0.1014, 0.6487], ["In", 0.3039, 0.9007, 0.1917], ["O", 0.3574, 0.4254, 0.8742], ["O", 0.0481, 0.5415, 0.4248], ["O", 0.7134, 0.2611, 0.286], ["O", 0.5744, 0.2748, 0.5345], ["Ti", 0.9271, 0.4946, 0.5146], ["Ti", 0.4299, 0.4925, 0.2688], ["Ti", 0.4922, 0.4199, 0.5531], ["O", 0.8218, 0.6617, 0.8525], ["Ti", 0.5185, 0.81, 0.7408], ["O", 0.7276, 0.9578, 0.2565], ["O", 0.2504, 0.0976, 0.5188], ["O", 0.7784, 0.5441, 0.5629], ["O", 0.5655, 0.1215, 0.2047], ["Ti", 0.2028, 0.3608, 0.6533], ["O", 0.3715, 0.1864, 0.9392], ["In", 0.6969, 0.5373, 0.7344], ["Ti", 0.956, 0.2099, 0.511], ["O", 0.5933, 0.079, 0.4385], ["O", 0.9712, 0.7069, 0.104], ["O", 0.4113, 0.6585, 0.9827], ["O", 0.5206, 0.4112, 0.7197], ["Ti", 0.2618, 0.8951, 0.8537], ["In", 0.2214, 0.9195, 0.4706], ["O", 0.541, 0.1593, 0.7736], ["Ti", 0.9437, 0.3483, 0.8013], ["Ti", 0.4378, 0.571, 0.8583], ["In", 0.8646, 0.583, 0.0219], ["O", 0.8425, 0.7497, 0.3974], ["O", 0.897, 0.1883, 0.8731], ["O", 0.295, 0.0855, 0.1283], ["Ti", 0.1946, 0.0916, 0.677], ["Ti", 0.7691, 0.8064, 0.8099], ["O", 0.6604, 0.7311, 0.7046], ["Ti", 0.2127, 0.1401, 0.999], ["O", 0.1989, 0.0528, 0.8529], ["O", 0.7901, 0.5158, 0.3125], ["O", 0.5296, 0.4126, 0.3706], ["Ti", 0.8384, 0.381, 0.2609], ["In", 0.4375, 0.7333, 0.4887], ["O", 0.489, 0.8804, 0.6031], ["O", 0.1941, 0.5123, 0.713], ["In", 0.154, 0.6894, 0.6715], ["O", 0.1766, 0.7423, 0.8465], ["O", 0.9839, 0.4157, 0.1915], ["O", 0.9004, 0.3436, 0.423], ["In", 0.5885, 0.4608, 0.0634], ["In", 0.751, 0.2722, 0.9644], ["Ti", 0.0468, 0.0814, 0.2454], ["In", 0.561, 0.7445, 0.0724], ["In", 0.5521, 0.9382, 0.3193], ["In", 0.5803, 0.0171, 0.8997], ["O", 0.3332, 0.3943, 0.5356], ["O", 0.1193, 0.2909, 0.5287], ["O", 0.5711, 0.294, 0.9767], ["O", 0.4229, 0.9149, 0.8447], ["In", 0.8828, 0.0423, 0.7359], ["O", 0.9845, 0.4631, 0.9069], ["O", 0.7372, 0.707, 0.104], ["Ti", 0.9243, 0.785, 0.5404], ["O", 0.2039, 0.7421, 0.2225], ["O", 0.7687, 0.4274, 0.0819], ["O", 0.308, 0.2354, 0.7113], ["O", 0.6943, 0.9894, 0.7472], ["In", 0.8493, 0.8043, 0.2133], ["O", 0.4239, 0.3966, 0.1316], ["O", 0.1855, 0.2991, 0.0353], ["O", 0.4174, 0.6807, 0.7299], ["O", 0.063, 0.0958, 0.054], ["Ti", 0.4397, 0.2764, 0.8161], ["O", 0.7111, 0.0788, 0.0175], ["O", 0.9826, 0.6494, 0.614], ["Ti", 0.9085, 0.0553, 0.0167], ["O", 0.5955, 0.5575, 0.8966], ["O", 0.9247, 0.9719, 0.1636], ["O", 0.4839, 0.8896, 0.1431], ["O", 0.782, 0.3846, 0.8083], ["O", 0.6258, 0.8318, 0.9037], ["O", 0.2487, 0.7278, 0.5168]]}, "run_times": ["r²SCAN and HSE06 on the channel's crystal in our DFT code (8 atoms): 26 s on 16 vCPUs (Intel Xeon).", "melt, quench and vibrations of the glass with PET-MAD, 6 runs (110 atoms): 2,303 to 4,123 s each on 4 vCPUs (AMD EPYC).", "r²SCAN relaxation of the glass in our DFT code, 6 runs (110 atoms): 194 to 642 s each on 16 vCPUs (AMD EPYC).", "levels of the glass in our DFT code, once with HSE06 and twice with dielectric-dependent PBE0, 6 runs (110 atoms): 297 to 494 s each on 16 vCPUs (AMD EPYC).", "melt and quench of the insulator on the channel with PET-MAD, 10 runs (225 atoms): 686 to 1,303 s each on 16 vCPUs (AMD EPYC, Intel Xeon).", "r²SCAN relaxation of the stack in our DFT code, 10 runs (225 atoms): 194 to 489 s each on 16 vCPUs (AMD EPYC, Intel Xeon)."]}